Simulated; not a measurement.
{"formula": "FePd4Cu4", "space_group": "I4/mmm", "property": "orbital make-up of the electronic states", "method": {"name": "r²SCAN, with Löwdin's projections of the states", "program": "our DFT code", "known_error": "In our tests on 61 crystals, our DFT code and VASP agreed within 0.05 eV on a centre and 1 point on a share nine times in ten, but another choice of orbitals often changes a share by 10 to 60% of itself, and typically moves a centre by 0.1 eV, or by 0.3 for an early metal's d and 0.7 for a metal's p."}, "notes": ["Our DFT code projects the states on free atoms' orbitals, made orthogonal by Löwdin's method, and our own script averages over energy, so counts and shares are approximate.", "A shell's centre is the mean energy of the middle 80% of its filled states, over all its element's atoms, and its marks are the means around their 10% and 90% points. Its count includes its share of the bonds, so a formally empty shell has one too.", "Energies are from the Fermi level, and states are counted down to −12 eV. A shell may have gaps between its marks, so its centre is a mean and needn't be a level. Weight in a distant band can pull a mark far out, and the centre too.", "Densities of states are of both spins, and are converged to about 5%, except beside narrow peaks and in dips. Those at the Fermi level are averaged over about 0.1 eV, so beside a steep edge they take in its tail.", "The rest of the states lies in shells that aren't named, such as most elements' outer s, or in no orbital, as between the atoms. Most metals' empty p shells aren't projected on, so their neighbours' counts and shares take in part of that weight.", "The remaining notes are on the crystal's structure and ground state.", "r²SCAN puts the magnetic metals Cr, Fe and Co too low in energy beside many of their compounds, so one that has been made can seem unstable, most of all where that element is among its competing phases.", "r²SCAN can give a metal moments that are too large, or that the real one lacks, and can choose the wrong order."], "structure": {"cell": {"a": 7.835, "c": 3.869}, "sites": [["Fe", "2a", 0, 0, 0], ["Pd", "8i", 0.3196, 0, 0], ["Cu", "8h", 0.3368, 0.3368, 0]], "relaxed_in": "r²SCAN", "starting_structure": "a calculated one from the Alexandria database"}, "values": {"filled_shells": {"Fe 3d": {"electrons_per_atom": 6.4, "centre_eV": -4.18, "lower_mark_eV": -5.7, "upper_mark_eV": -1.4}, "Pd 4d": {"electrons_per_atom": 9.4, "centre_eV": -2.98, "lower_mark_eV": -5.0, "upper_mark_eV": -1.0}, "Cu 3d": {"electrons_per_atom": 9.8, "centre_eV": -2.63, "lower_mark_eV": -4.2, "upper_mark_eV": -1.3}}, "states_at_the_fermi_level_per_eV_per_atom": 0.36, "mean_states_per_eV_per_atom_in_ranges_from_the_fermi_level": {"−1.5 to 0 eV": 1.07, "−0.3 to 0 eV": 0.37, "0 to 0.3 eV": 0.4, "0 to 1.5 eV": 0.52}, "shares_at_the_fermi_level_percent": {"Pd 4d": 30, "Fe 3d": 20, "Cu 3d": 14, "the rest": 36}, "states_at_the_fermi_level_per_eV_per_atom_of_its_element": {"Fe 3d": 0.66, "Pd 4d": 0.24, "Cu 3d": 0.11}}, "ground_state": {"method": "r²SCAN", "program": "our DFT code", "energy_above_hull_meV_per_atom": 41, "magnetic_order": "ferromagnetic"}, "notes_on_the_results": {"notes": ["Within 1.5 eV of the Fermi level the density of states, per eV and atom and averaged over about 0.1 eV, is highest (2.34) at the lower end of that range. Within 1.5 eV of the Fermi level it is lowest (0.26) at the upper end of that range."]}, "run_times": {"this_property": ["Our DFT code, r²SCAN single point with density of states (9 atoms, 10×10×10 k-mesh, 19×19×19 k-mesh for the density of states, spin-polarised): 89 s on 16 vCPUs (AMD EPYC)."]}}